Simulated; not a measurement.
{"formula": "LuY3O6", "space_group": "C2", "property": "spin–orbit splittings at the band edges", "method": {"name": "r²SCAN with spin–orbit coupling", "program": "dft", "known_error": "In our tests on 11 semiconductors with no atom heavier than tellurium, r²SCAN's split-off energies were typically 5% under the measured ones (in Carrier and Wei, arXiv:cond-mat/0403409), while its gaps are usually too narrow, and its spin splittings have had only one test against measurement (Sakano et al., arXiv:1205.3005)."}, "notes": ["The bands, and so the gap, were made self-consistent with spin–orbit coupling, with no atom moved.", "r²SCAN puts lutetium's filled 4f level too high, so it may form the valence top here or mix into it, where a real crystal's doesn't.", "Coordinates of k are in the reciprocal axes of the conventional cell.", "The remaining notes are on the crystal's structure and ground state.", "The gap in r²SCAN is typically 20 to 30% too narrow, by our tests."], "structure": {"cell": {"a": 14.913, "b": 10.548, "c": 10.543, "beta": 134.99}, "sites": [["Lu", "2a", 0, 0, 0], ["Lu", "2a", 0, 0.498, 0], ["Lu", "4c", 0.249, 0.2819, 0.2166], ["Y", "2b", 0, 0.0636, 0.5], ["Y", "2b", 0, 0.5656, 0.5], ["Y", "4c", 0.0009, 0.2808, 0.2478], ["Y", "4c", 0.0005, 0.7827, 0.7504], ["Y", "4c", 0.2174, 0.5319, 0.4671], ["Y", "4c", 0.2187, 0.0319, 0.969], ["Y", "4c", 0.249, 0.7819, 0.2809], ["O", "4c", 0.0959, 0.6501, 0.2038], ["O", "4c", 0.0981, 0.4119, 0.4879], ["O", "4c", 0.0995, 0.1517, 0.995], ["O", "4c", 0.1017, 0.9104, 0.7087], ["O", "4c", 0.128, 0.9249, 0.2778], ["O", "4c", 0.1285, 0.423, 0.9793], ["O", "4c", 0.1301, 0.1409, 0.4787], ["O", "4c", 0.1305, 0.6427, 0.7814], ["O", "4c", 0.1395, 0.8818, 0.0202], ["O", "4c", 0.1409, 0.1842, 0.7626], ["O", "4c", 0.1417, 0.3798, 0.2587], ["O", "4c", 0.1432, 0.6863, 0.5239]], "relaxed_in": "r²SCAN", "starting_structure": "a guess, made by putting other elements into another crystal's structure, and relaxing or resizing it with learned potentials"}, "values": {"r²SCAN_gap_without_the_coupling_eV": 4.5, "r²SCAN_gap_with_the_coupling_eV": 4.37, "valence_top_at": "near k = (0, 0.33, 0)", "conduction_bottom_at": "Γ", "valence_spin_splitting_meV": 40, "valence_spin_splitting_coefficient_α_eV_Å": 0.12, "conduction_spin_splitting_meV": 0, "conduction_spin_splitting_coefficient_α_eV_Å": "under 0.05"}, "ground_state": {"method": "r²SCAN", "program": "dft", "energy_above_hull_meV_per_atom": 2, "magnetic_order": "none"}, "notes_on_the_results": {"notes": ["Without the coupling, neither edge is a threefold level that lies clear of the other bands, so no split-off energy is given.", "Spins at the valence edge: the band's two branches lie 40 meV apart. The edge lies 0.199 Å⁻¹ from Γ, where time reversal makes them meet, and 13 meV higher than the band there. Near Γ they part by 2αk, with a linear coefficient α of 0.12 eV Å along [0 1 0], 0.07 along [0 0 1], and under 0.05 at right angles to both. The spins mix Rashba's pattern with a radial one. Their component along any one axis makes up at most 57% of their squared length, with each direction of k weighted by its splitting squared. Rashba's pattern makes up 17% of the spins' squared length, with the same weights.", "Spins at the conduction edge: the band's two branches lie within 1 meV of each other. Near Γ they have no splitting that is linear in k, or one with a coefficient under 0.05 eV Å."]}, "run_times": {"this_property": ["r²SCAN+SOC single point with band energies (40 atoms, 24 k-points, with a search for the band edges over many further k-points): 4.5 min on 16 vCPUs (AMD EPYC)."]}}